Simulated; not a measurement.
{"formula": "Zr3Al4C6", "space_group": "R-3m", "property": "electric field gradients and quadrupole couplings", "method": {"name": "r²SCAN", "program": "dft", "known_error": "In our tests on 74 crystals, 83 quadrupole couplings of various elements lay typically 10% from the measured ones, and within 25% four times in five, though small ones can be far off."}, "notes": ["The gradients are for atoms at rest. Vzz is the tensor's principal value of largest size. A coupling is the size of eQVzz/h, for the isotope's tabulated quadrupole moment Q (Stone, IAEA, INDC(NDS)-0833, 2021). A site's number counts its element's sites in the structure's order.", "The remaining notes are on the crystal's structure and ground state.", "A measured crystal that otherwise matches it is reported with a distortion to a lower symmetry, which the calculated one lacks."], "caution": "Some of these results are doubtful; see the notes after them.", "structure": {"cell": {"a": 3.34, "c": 49.187}, "sites": [["Zr", "3a", 0, 0, 0], ["Zr", "6c", 0, 0, 0.3885], ["Al", "6c", 0, 0, 0.148], ["Al", "6c", 0, 0, 0.2314], ["C", "6c", 0, 0, 0.0837], ["C", "6c", 0, 0, 0.192], ["C", "6c", 0, 0, 0.3055]], "relaxed_in": "r²SCAN", "starting_structure": "a calculated one from the Materials Project"}, "values": {"sites": {"Zr1": {"Vzz_1e21_V_per_m2": -0.44, "asymmetry": 0.0, "isotope": "91Zr", "quadrupole_coupling_size_MHz": 1.89, "highest_NQR_line_MHz": 0.568}, "Zr2": {"Vzz_1e21_V_per_m2": 0.32, "asymmetry": 0.0, "isotope": "91Zr", "quadrupole_coupling_size_MHz": 1.35, "highest_NQR_line_MHz": 0.404}, "Al1": {"Vzz_1e21_V_per_m2": 4.62, "asymmetry": 0.0, "Vzz_axis": "along c (towards a neighbouring C)", "isotope": "27Al", "quadrupole_coupling_size_MHz": 16.4, "highest_NQR_line_MHz": 4.92}, "Al2": {"Vzz_1e21_V_per_m2": -3.24, "asymmetry": 0.0, "Vzz_axis": "along c (towards a neighbouring C)", "isotope": "27Al", "quadrupole_coupling_size_MHz": 11.5, "highest_NQR_line_MHz": 3.45}, "C1": {"Vzz_1e21_V_per_m2": -0.32, "asymmetry": 0.0}, "C2": {"Vzz_1e21_V_per_m2": 1.06, "asymmetry": 0.0}, "C3": {"Vzz_1e21_V_per_m2": -0.03}}}, "ground_state": {"method": "r²SCAN", "program": "dft", "energy_above_hull_meV_per_atom": 33, "magnetic_order": "none"}, "notes_on_the_results": {"notes": ["By Löwdin's projections, Al1's p orbital along the axis of Vzz holds 0.45 electrons, and the two across it 0.53 each on average; Al2's p orbital along the axis of Vzz holds 0.59 electrons, and the two across it 0.51 each on average. These counts move charge from anions to cations, so they compare only between sites with like neighbours, and to about 0.03 electron. In our tests an imbalance of under 0.2 electron followed the gradient poorly.", "At Zr1, Zr2, C1, C2 and C3, a coarser mesh of k-points may change the gradient by up to a quarter, or by 0.04 × 10²¹ V/m² where it is small.", "At C3 the asymmetry comes out as 0.00. Only Vzz is given as a value, and it shows only that the gradient is near zero, since in a metal so small a one may be mostly the k-mesh's noise."]}, "run_times": {"this_property": ["r²SCAN single point with electric field gradients (13 atoms, 1,323 k-points): 8 s on 16 vCPUs (AMD EPYC).", "r²SCAN single point with electric field gradients (13 atoms, 625 k-points): 14 s on 4 vCPUs (AMD EPYC).", "r²SCAN single point (13 atoms, 625 k-points): 19 s on 4 vCPUs (AMD EPYC).", "Together these used 4.3 vCPU-minutes."]}}